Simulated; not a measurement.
{"material": "amorphous Nb₇₁Bi₂₉ oxide", "nominal_atomic_percent": {"Bi": 9.03, "Nb": 22.12, "O": 68.85}, "how_its_cells_were_made": "The learned potential PET-MAD-S 1.6 cooled 6 melts of about 100 atoms (starting temperature 3800 to 4200 K) at 85 to 93 K/ps, with its pressure corrected to DFT's, to 45% of their starting temperature, and then to 300 K in a few ps. VASP, in r²SCAN+rVV10 without spin, then relaxed each glass's atoms and volume at 0 K. Springs kept the hot anions from pairing. So fast a quench leaves more disorder than a real glass has, and the composition may really crystallise or unmix.", "cell": "Number 3 of 6. One cell's values scatter about the glass's.", "atoms_in_the_cell": {"Bi": 9, "Nb": 23, "O": 71}, "structure": {"method": "A learned potential's quench, last relaxed in r²SCAN+rVV10 by our DFT code.", "cubic_cell_side_angstrom": 11.555, "positions_angstrom": {"Bi": [[3.12, 4.31, 9.35], [11.49, 10.03, 7.96], [11.01, 2.07, 2.14], [9.92, 4.63, 5.41], [0.86, 10.14, 4.29], [9.05, 10.08, 2.6], [6.12, 6.45, 6.03], [9.71, 1.05, 5.29], [0.01, 2.61, 9.26]], "Nb": [[0.56, 6.94, 6.71], [8.69, 7.06, 8.4], [5.44, 2.73, 7.19], [5.16, 4.87, 0.54], [7.46, 2.62, 0.31], [4.05, 0.34, 8.49], [2.17, 4.39, 6.22], [0.59, 7.49, 10.36], [10.94, 11.26, 10.92], [6.63, 2.79, 3.78], [10.88, 7.09, 2.43], [4.52, 9.94, 5.79], [2.08, 0.83, 6.17], [3.05, 1.66, 0.03], [1.98, 4.99, 2.74], [7.62, 0.4, 9.4], [8.13, 3.73, 8.2], [7.85, 6.1, 2.68], [8.09, 9.77, 6.67], [5.72, 10.72, 0.09], [9.78, 5.46, 11.07], [2.6, 9.89, 0.65], [3.69, 0.56, 3.06]], "O": [[1.37, 4.22, 8.09], [8.66, 5.18, 9.56], [3.47, 5.0, 1.68], [4.25, 3.07, 11.52], [10.4, 6.38, 7.16], [4.59, 10.78, 4.02], [6.59, 1.03, 11.31], [4.58, 5.92, 10.85], [2.14, 0.74, 4.16], [7.72, 1.41, 4.13], [1.93, 2.69, 10.4], [0.24, 0.01, 5.94], [10.36, 10.58, 1.0], [1.16, 6.72, 2.93], [6.45, 10.51, 9.88], [7.47, 2.49, 6.95], [6.36, 3.0, 1.8], [8.14, 2.36, 9.73], [10.86, 8.83, 3.01], [7.79, 4.3, 3.61], [9.13, 10.09, 5.24], [0.93, 7.81, 8.42], [6.03, 3.99, 8.37], [2.4, 1.75, 1.73], [5.81, 3.44, 5.36], [8.79, 5.09, 1.04], [2.38, 6.26, 6.6], [0.03, 9.54, 10.11], [9.49, 8.93, 7.91], [4.3, 0.2, 1.19], [4.03, 1.0, 6.35], [6.23, 5.96, 1.77], [9.94, 5.9, 3.52], [3.9, 2.35, 8.54], [5.93, 1.02, 8.24], [10.31, 6.99, 9.82], [1.41, 2.53, 6.19], [0.58, 4.08, 2.06], [0.41, 5.24, 5.49], [2.62, 4.23, 4.3], [3.99, 0.29, 10.36], [1.59, 6.03, 10.31], [10.45, 2.81, 4.27], [7.58, 7.59, 9.59], [2.58, 10.27, 5.76], [8.83, 7.61, 2.03], [6.93, 10.2, 1.24], [11.06, 6.73, 0.56], [9.86, 3.43, 7.57], [1.66, 11.3, 11.42], [8.37, 11.35, 7.77], [10.87, 4.08, 10.79], [4.74, 8.17, 5.55], [11.04, 0.3, 8.99], [11.25, 1.48, 11.34], [7.21, 6.84, 4.28], [6.7, 4.18, 11.13], [7.45, 7.92, 6.88], [9.0, 11.36, 10.46], [10.36, 0.17, 3.46], [4.37, 10.21, 7.75], [0.36, 8.41, 5.66], [3.89, 4.09, 6.81], [2.47, 10.21, 2.45], [7.9, 5.47, 7.21], [6.42, 10.36, 6.05], [2.13, 0.3, 8.05], [9.02, 2.25, 1.24], [1.61, 8.38, 0.27], [4.35, 9.37, 0.1], [4.8, 1.93, 3.47]]}}, "density": {"method": "The volume that VASP's r²SCAN+rVV10 gave after the learned potential's quench.", "known_error": "It was 4% from the measured density (root mean square) in 45 oxide glasses and dense films.", "g_per_cm3": 5.55}, "thermal_conductivity": {"method": "Calculated by the harmonic theory of Allen and Feldman, in r²SCAN+rVV10 without spin, by our plane-wave PAW DFT code. That relaxed the cell's atoms again at its volume, to 0.003 eV/Å, and found its force constants by perturbation theory, at 500 eV and Γ. They were interpolated to 4×4×4 wavevectors, with the long-ranged forces of the Born charges. A mode's diffusivity sums its couplings to the others by the heat flux, and we gave that sum's delta function a Gaussian's standard deviation of 0.95 meV, which is four spacings of the lower half of the modes. The modes have Bose–Einstein statistics, and the structure is frozen at every temperature. Anharmonicity, the long free paths of sound waves, any electrons' heat and a film's interfaces are left out.", "known_error": "It usually reads low, and it failed its check on films. For about 55 bulk oxide glasses at room temperature, it gave a median 0.8 of the measured value, and 0.65 to 1.1 for eight in ten. About a quarter of those were measured as diffusivities, which we multiplied by our own heat capacities. For 19 oxide and nitride films the median was 0.8 too, but that range was 0.5 to 1.6, and it predicted the changes between one laboratory's films no better than assuming none. In–Zn and In–Ga–Zn oxides read 0.45 to 0.75, and no oxide of Hf or Zr could be checked. Other temperatures are nearly unchecked, and the cold values can be much lower still, as Si₃N₄'s was at 100 K.", "at_300_k_w_per_m_k": 0.672, "along_x_y_and_z_at_300_k_w_per_m_k": [0.672, 0.61, 0.733], "by_temperature_w_per_m_k": {"100 K": 0.354, "150 K": 0.476, "200 K": 0.563, "250 K": 0.625, "300 K": 0.672, "400 K": 0.731, "500 K": 0.766, "600 K": 0.788}}, "dielectric_response": {"method": "Perturbation theory in r²SCAN+rVV10 by our DFT code, on a shifted 2×2×2 mesh, with the ions' part from the harmonic modes at Γ. One soft mode can dominate that part in a cell.", "known_error": "These weren't themselves checked against measurements. In 356 oxide cells both constants were a median 2% above those of a method in VASP, whose static constant erred by about 25% against measured oxides. That one was 1.6 to 1.8 times too high for five of nine films with much La or Zr, and only 0.4 to 0.6 of the four highest measured constants, those of Nb₂O₅, SrTa₂O₆, LaLuO₃ and a bismuth borate.", "electronic_dielectric_constant": 4.72, "static_dielectric_constant": 31.0, "mean_born_charges_e": {"Bi": 4.73, "Nb": 5.97, "O": -2.53}}, "run_times": ["r²SCAN+rVV10 relaxation, perturbation theory with a field and Allen–Feldman sums in our DFT code (103 atoms): 721 s on 16 vCPUs (AMD EPYC)."]}